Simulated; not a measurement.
{"what": "Modifying a surface, as before an etch: added F, on bare NiAl(110)", "coverage": "12 F atoms in the cell, which is 13.0 per nm², or 3/2 for each (1×1) cell of the unreconstructed face", "series": "The coverage changes, through 1, 4, 8, 12, 16 and 24 in the cell.", "method": "Plane-wave PAW DFT in our DFT code, with a smooth cutoff centred on 570 eV, a Γ-centred 3×3 mesh, a dipole correction, and Gaussian smearing of 0.2 eV, extrapolated to zero. Slabs and gases were relaxed in r²SCAN+rVV10. RPBE and rev-vdW-DF2 are single points on the r²SCAN+rVV10 structures and lattice, and of those only rev-vdW-DF2 has dispersion. The cell keeps the untreated lattice, so a modified layer can be strained. Energies have no zero-point, thermal or spin–orbit terms, and none is a barrier. Each slab's energy had a search for lower electronic states, spin-polarised ones included. Each gas is the lowest of a few shapes, in each functional's own lowest spin, which needn't be the measured ground state.", "starting_surface": "Al₃₂Ni₃₂, over 92.4 Å². The slab was cut from the bulk crystal, with 4 atomic layers. The lowest 2 are held at the bulk's places.", "search": "Basin hopping with short anneals, on the learned potentials PET-MAD-XS and PET-MAD-S (1.6), which have no spin, tried 13,945 structures, with the added atoms on the surface, in its bonds and beneath it. From the lowest, 200 more were tried on another learned potential. The lowest structures at a neighbouring coverage (after a further search) and with other added elements were also tried here, first on a learned potential. The surface's own atoms could move, but none was added or lost. A structure didn't count if a molecule had come off, if two like added atoms had bonded, if one lay among the held atoms, or if it stood over 6 Å above the starting top. DFT calculated 23 of them and relaxed 19, with PET-MAD-S choosing the optimiser's steps. DFT ranked them without spin, apart from the few that had a search for lower states, and then tried 21 of the others again with spin. The lowest in this cell needn't be the real surface's form, nor one that it can reach.", "known_errors": "This kind's check against measurements passed for structures, and missed for energies and levels. In r²SCAN+rVV10, 25 bond lengths of adatoms on metals, Si and Ge were off by a mean 1.3% (0.03 Å), and the commonest site was right in all 30 layers, though for I on Ni(100) the lowest structure was a rebuilt one, and not the measured overlayer. It overbound H, O, Cl and I on metals by a mean 12% of the bond to the free atom (0.41 eV in 14 cases, against a mark of 8%), and by 28% in the four with a halogen. On those 14, rev-vdW-DF2 erred by 12% and RPBE by 5%. They take the lowest calculated coverage, which can be below the measured one. In r²SCAN+rVV10, eight changes of a work function, ionisation energy or electron affinity were off by a mean 38% (0.51 eV, against a mark of 25%), and 11 of 12 measured signs were right. The largest error was 87% (2.6 eV), for O on diamond, where the search found a rebuilt layer that the real surface needn't have. Against nine measured enthalpies of reactions among main-group gases, the bare electronic energies were off by a mean 2% (0.16 eV) in r²SCAN+rVV10, 8% in RPBE, 5% in rev-vdW-DF2 and 2% in HSE06. Against four of tungsten's fluorides, which also lack spin–orbit coupling, r²SCAN+rVV10 overbound by a mean 7% (0.9 eV). Removal energies haven't been checked against measurements, and aren't etch rates. They can jump by several eV between coverages, with how well the hole heals. Of about 1,600 whose remaining atoms another calculation also reached, a fifth were over 10% lower with the rest in its lowest known form. RPBE's removal energies can be far below the others'. In one test each on Si, TiN and HfO₂, relaxing the slabs in RPBE at its own volume raised them by 1, 5 and 19% (up to 0.65 eV), which closed under a fifth of that difference. A second search, twice as hard and from another seed, ended over 0.05 eV a cell above or below the first in 3 of 78 plain overlayers, and in 33 of 76 rebuilt layers. Those 33 differed by a median 3% of the mean reaction energy (0.04 eV), and four by over 10%. On the same structures and one k-point, VASP differed from our DFT code by a mean 0.7% in both 173 reaction energies (0.01 eV) and 100 removal energies (0.03 eV). Lower structures can still have been missed. A rebuilt layer's shift of levels depends on the structure that its search ended in, which all the methods share. In 76 such layers a second search moved it by a mean 22% (0.24 eV) in r²SCAN+rVV10, and by up to 2 eV, with a change of sign. It moved 78 plain overlayers' shifts by a mean 4%, and seven of those by 0.05 to 0.5 eV.", "lowest_structure_in_r²SCAN+rVV10": "Back bonds broken in the cell: 34. Added atoms that lie beneath a neighbour: 0. Atoms other than H, N, O, S and halogens that lie over 1.2 Å from the starting places that they best match: 4 Al (up to 4.6 Å; 4 lifted by over 1.5 Å, and at most 3.7) and 4 Ni (up to 2.7 Å). With so many moved, another matching of the atoms could give far fewer broken and new bonds. New bonds among the surface's own atoms: 18 Ni–Ni and 8 Al–Ni.", "reaction_energies_eV (negative is downhill)": [{"reaction": "1/2 F₂(g) → F(surface)", "mean_from_the_starting_surface": {"r²SCAN+rVV10": -4.48, "RPBE": -3.86, "rev-vdW-DF2": -4.27}, "methods_on_its_sign": "they agree", "mean_from_8_to_12_in_the_cell": {"r²SCAN+rVV10": -4.71, "RPBE": -3.96, "rev-vdW-DF2": -4.45}}, {"reaction": "F(g) → F(surface)", "mean_from_the_starting_surface": {"r²SCAN+rVV10": -5.34, "RPBE": -4.84, "rev-vdW-DF2": -5.45}, "methods_on_its_sign": "they agree"}, {"reaction": "HF(g) → F(surface) + 1/2 H₂(g)", "mean_from_the_starting_surface": {"r²SCAN+rVV10": -1.66, "RPBE": -1.16, "rev-vdW-DF2": -1.56}, "methods_on_its_sign": "they agree"}], "taking_off_an_atom": {"about": "The energy to take one atom of the surface into the gas, alone or with ligands from within 5 Å. PET-MAD-S ranked up to 12 unlike atoms that have enough within that reach, mostly with only their own and the nearest others, and DFT relaxed what the easiest of those left behind. That had no further search, so each value is an upper bound on its reaction's energy in this cell. A lone atom was taken from a modified site. Bonds and moves are net changes, since a like atom can drop into the hole. Only these products were tried.", "from_this_surface": [{"leaves_as": "NiF₂(g)", "its_unpaired_electrons_in_r²SCAN+rVV10": 2, "energy_eV": {"r²SCAN+rVV10": 7.35, "RPBE": 5.7, "rev-vdW-DF2": 7.22}, "methods_on_the_sign": "they agree", "bonds_cut": {"Ni–Ni": 3, "Al–Ni": 5, "Al–F": 4}, "net_bonds_gained_by_the_rest": {"Al–Al": 2, "Al–Ni": -2}, "its_ligands": "It had none of its 2 ligands, and took 2 from other atoms.", "atoms_tried": 3, "largest_move_of_the_rest_Å": 1.32}, {"leaves_as": "AlF₃(g)", "its_unpaired_electrons_in_r²SCAN+rVV10": 0, "energy_eV": {"r²SCAN+rVV10": 3.67, "RPBE": 1.58, "rev-vdW-DF2": 3.01}, "methods_on_the_sign": "they agree", "bonds_cut": {"Al–Ni": 3, "Al–F": 5}, "its_ligands": "It had 3 of its 3 ligands, but by the net change it left 1 of those behind, and took 1 from other atoms.", "atoms_tried": 5, "largest_move_of_the_rest_Å": 1.56}], "from_the_starting_surface": [{"leaves_as": "Ni(g)", "its_unpaired_electrons_in_r²SCAN+rVV10": 2, "energy_eV": {"r²SCAN+rVV10": 5.87, "RPBE": 5.21, "rev-vdW-DF2": 5.91}, "methods_on_the_sign": "they agree", "bonds_cut": {"Al–Ni": 6}, "atoms_tried": 1, "largest_move_of_the_rest_Å": 0.11}]}, "the_modified_layer": {"about": "All in r²SCAN+rVV10, as means over each group. For the surface's own atoms, two numbers are the values before and after the modification. Bonds are judged by distance. A back bond joins two of the starting surface's atoms, other than H and terminal groups, and counts as broken once it's 25% longer or another atom has gone into it. ICOHP (more negative for a stronger covalent bond, and not a bond energy) and the bond order ICOBI come from our DFT code's own, still provisional projection, and compare only between bonds of the same elements. Bader's charges are left out where their basins are in doubt. Löwdin's depend on the projection, and show only trends.", "added_atoms": [{"atoms": "12 F, bonded to 2 Al", "height_over_those_Å": 0.91, "Bader_charge_e": -0.93, "Löwdin_charge_e": -0.47, "F–Al": {"length_Å": 1.848, "range_Å": [1.77, 1.98], "ICOHP_eV": -4.58, "ICOBI": 0.35}}], "lowest_and_highest_added_atom_over_the_starting_top_Å": [0.03, 2.8], "mean_distance_to_the_nearest_like_added_atom_Å": {"F": 2.48}, "the_surface's_atoms": [{"atoms": "2 Al, bonded to 1 F of the added atoms", "rise_Å": 0.24, "Bader_charge_e": [2.0, 1.94], "change_of_Löwdin_charge_e": 0.28, "back_bonds_an_atom": {"before": 8.0, "kept": 7.0, "broken": 1.0}, "kept_back_bonds": {"to": "Ni", "length_Å": [2.461, 2.563], "ICOHP_eV": [-1.3, -1.39], "ICOBI": [0.183, 0.218]}}, {"atoms": "2 Al, bonded to 2 F of the added atoms", "rise_Å": -0.23, "Bader_charge_e": [1.51, 2.21], "change_of_Löwdin_charge_e": 0.73, "back_bonds_an_atom": {"before": 6.0, "kept": 4.0, "broken": 2.0}, "kept_back_bonds": {"to": "Ni", "length_Å": [2.521, 2.444], "ICOHP_eV": [-1.32, -1.87], "ICOBI": [0.223, 0.288]}}, {"atoms": "2 lifted Al, bonded to 2 F of the added atoms", "rise_Å": 3.71, "Bader_charge_e": [2.0, 2.14], "change_of_Löwdin_charge_e": 0.97, "back_bonds_an_atom": {"before": 8.0, "kept": 1.0, "broken": 7.0, "new": {"Ni": 2.0}}, "kept_back_bonds": {"to": "Ni", "length_Å": [2.381, 2.248], "ICOHP_eV": [-1.42, -2.56], "ICOBI": [0.227, 0.446]}}, {"atoms": "2 Al, bonded to 3 F of the added atoms", "rise_Å": 0.69, "Bader_charge_e": [1.51, 2.18], "change_of_Löwdin_charge_e": 1.04, "back_bonds_an_atom": {"before": 6.0, "kept": 3.0, "broken": 3.0}, "kept_back_bonds": {"to": "Ni", "length_Å": [2.508, 2.558], "ICOHP_eV": [-1.42, -1.6], "ICOBI": [0.242, 0.26]}}, {"atoms": "2 lifted Al, bonded to 4 F of the added atoms", "rise_Å": 1.78, "Bader_charge_e": [1.51, 2.36], "change_of_Löwdin_charge_e": 1.26, "back_bonds_an_atom": {"before": 6.0, "kept": 2.0, "broken": 4.0}, "kept_back_bonds": {"to": "Ni", "length_Å": [2.482, 2.455], "ICOHP_eV": [-1.63, -1.81], "ICOBI": [0.281, 0.283]}}], "broken_back_bonds_in_the_cell": 34}, "levels_eV": {"work_function_before_and_after": {"r²SCAN+rVV10": [4.87, 4.49], "RPBE": [4.62, 4.3], "rev-vdW-DF2": [4.89, 4.61]}, "its_change": {"r²SCAN+rVV10": -0.39, "RPBE": -0.32, "rev-vdW-DF2": -0.28}}, "other_structures": {"others_that_r²SCAN+rVV10_relaxed_to_within_0.01_to_0.2_eV_a_cell": 9, "some_with_other_sites_or_bonds (which needn't be the next lowest)": [{"r²SCAN+rVV10_energy_above_this_one_eV_a_cell": 0.02, "added_atoms": "11 F bonded to 2 Al; 1 F bonded to 1 Al. Broken bonds of the surface's own: 34. New ones: 21."}]}, "structure": {"about": "Relaxed in r²SCAN+rVV10, in Cartesian Å, and without its 32 deepest atoms.", "cell": [[11.43, 0.0, 0.0], [-5.715, 8.082, 0.0], [0.0, 0.0, 26.0]], "added": ["F -1.72 2.52 10.94", "F 1.14 6.56 10.94", "F -0.58 4.82 10.86", "F 7.99 0.78 10.86", "F 1.34 3.30 10.38", "F 4.19 7.34 10.38", "F 2.98 5.13 9.97", "F 0.13 1.09 9.97", "F 5.42 5.75 9.00", "F 2.57 1.71 9.00", "F 4.23 3.56 8.16", "F -4.34 7.60 8.16"], "others": ["Al 1.11 5.02 9.92", "Al 9.68 0.97 9.92", "Al 1.27 7.91 9.75", "Al -1.58 3.87 9.75", "Al 3.71 6.33 8.82", "Al 0.85 2.29 8.82", "Al 7.30 2.41 7.92", "Al -1.27 6.45 7.92", "Ni 5.83 0.42 7.92", "Ni -2.75 4.46 7.92", "Al 6.85 5.83 7.91", "Al 4.00 1.79 7.91", "Ni 8.47 0.24 7.87", "Ni -0.10 4.28 7.87", "Ni 1.31 6.29 7.86", "Ni -1.55 2.25 7.86", "Al 4.48 4.12 6.28", "Al 1.62 0.08 6.28", "Al 10.19 0.20 6.23", "Al 1.62 4.24 6.23", "Ni 0.28 2.17 6.20", "Ni 3.14 6.21 6.20", "Ni 7.08 4.08 6.10", "Ni 4.22 0.04 6.10", "Al 1.36 7.99 5.97", "Al -1.49 3.95 5.97", "Ni 5.70 2.02 5.96", "Ni -2.87 6.06 5.96", "Ni 8.48 1.97 5.87", "Ni -0.09 6.01 5.87", "Ni 5.74 6.17 5.84", "Ni 2.88 2.13 5.84"]}, "run_times": ["r²SCAN+rVV10 relaxation of the starting surface in our DFT code, with other functionals' single points (64 atoms): 1,199 s on 16 vCPUs (AMD EPYC).", "r²SCAN+rVV10 relaxations of a gas in our DFT code, with other functionals' single points, 7 runs (1 to 4 atoms): 29 to 2,319 s each on 8 vCPUs (AMD EPYC, Intel Xeon).", "relaxations with the treatment undone, on the learned potential PET-MAD-S (1.6): 17 s on 32 vCPUs (AMD EPYC).", "r²SCAN+rVV10 relaxations of the surfaces that products leave behind, in our DFT code, with other functionals' single points, 2 runs (63 to 73 atoms): 813 to 2,207 s each on 32 vCPUs (Intel Xeon).", "basin hopping on the learned potentials PET-MAD-XS and PET-MAD-S (1.6), 4 runs (76 atoms): 1,030 to 1,847 s each on 16 vCPUs (AMD EPYC).", "random changes to structures, with no calculation: 5 s on 4 vCPUs (Intel Xeon).", "relaxations with a learned potential, and not DFT, 5 runs (76 atoms): 1 to 28 s each on one shared H100.", "r²SCAN+rVV10 relaxations of a coverage's candidates in our DFT code, with other functionals' single points, 4 runs (76 atoms): 749 to 4,306 s each on 32 vCPUs (AMD EPYC, AMD EPYC 9755, Intel Xeon)."]}